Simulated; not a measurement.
{"formula": "La2Ni3AgSb4", "space_group": "P-4m2", "property": "relaxed structure and formation energy", "method": {"name": "r²SCAN", "program": "dft", "known_error": "On compounds other than oxides and halides in our tests, it missed measured formation enthalpies by 0.06 eV per atom and volumes by 1.6% on average. Its competing phases and elements may have used any of our builds. Put on one zero, their energies agreed within 0.13 meV per atom in nine of ten, but about one magnetic run in fifty ended in another state."}, "notes": ["A learned potential took the relaxation's first steps, and DFT finished it. No distortion of lower symmetry was looked for, except any that an order of spins or orbitals brings, so the crystal may be unstable against one.", "The values with spin–orbit coupling rest on a further run, with no atom moved. All the others leave it out.", "The hull is built from a list of measured and predicted phases of these elements, in the same method. Most of those were relaxed by a learned potential and then loosely by DFT, which in a few left the potential's cell as it was.", "In our tests the cohesive energies of 22 transition metals missed by 0.4 eV per atom on average, and a compound carries its elements' errors in proportion.", "The states at the Fermi level are averaged over about 0.1 eV.", "A label such as Ni1 counts that element's sites, in the structure's order.", "The formation energy is relative to double hcp La, ferromagnetic fcc Ni, fcc Ag and rhombohedral Sb.", "Our list of phases has no other structure of this formula, so none was compared."], "values": {"formation_energy_eV_per_atom": -0.684, "energy_above_hull_meV_per_atom": 44, "cohesive_energy_eV_per_atom": 4.17, "band_gap_eV": 0.0, "states_at_fermi_level_per_eV_per_atom": 0.35, "unenhanced_sommerfeld_coefficient_mJ_per_K2_per_mol_of_atoms": 0.84, "density_g_per_cm3": 8.16, "volume_Å3_per_atom": 21.35, "magnetic_order": "none", "formation_energy_with_spin_orbit_eV_per_atom": -0.682, "band_gap_with_spin_orbit_eV": 0.0, "states_at_fermi_level_with_spin_orbit_per_eV_per_atom": 0.36, "dimensions_of_bonding": 3, "is_polar": false, "nearest_neighbours_Å": {"Ni–Sb": 2.52, "Ag–Sb": 2.7, "La–Sb": 3.42}, "neighbours": {"La": "8 Sb (4 at 3.42 and 4 at 3.43 Å), 7 Ni (2 at 3.43, 4 at 3.52 and 1 at 3.70 Å) and 2 Ag at 3.43 Å [1 more Sb at 3.99 Å]", "Ni1": "4 Sb at 2.70 Å, 4 Ag at 3.23 Å and 4 La at 3.43 Å", "Ni2": "5 Sb (1 at 2.52 and 4 at 2.56 Å) and 5 La (4 at 3.52 and 1 at 3.70 Å)", "Ag": "4 Sb at 2.70 Å, 4 Ni at 3.23 Å and 4 La at 3.43 Å", "Sb1 and Sb2": "4 Ni at 2.56 Å, 4 Sb at 3.23 Å and 4 La at 3.43 Å", "Sb3": "3 Ni (1 at 2.52 and 2 at 2.70 Å), 2 Ag at 2.70 Å and 4 La at 3.42 Å [1 more La at 3.99 Å]"}, "shortest_distances_of_other_pairs_Å": {"Ni–Ni": 3.97}, "lowest_mixture_of_other_formulas": [{"formula": "LaNi2Sb2", "space_group": "P4/nmm", "share_of_atoms": 0.5, "formation_energy_eV_per_atom": -0.742, "structure_is_by_analogy": true}, {"formula": "LaSb", "space_group": "Fm-3m", "share_of_atoms": 0.2, "formation_energy_eV_per_atom": -1.534, "structure_is_from": "the Materials Project"}, {"formula": "NiSb", "space_group": "P6_3/mmc", "share_of_atoms": 0.2, "formation_energy_eV_per_atom": -0.255, "structure_is_from": "the Materials Project"}, {"formula": "Ag", "share_of_atoms": 0.1}], "energy_above_that_mixture_meV_per_atom": 44}, "structure": {"cell": {"a": 4.573, "c": 10.208}, "sites": [["La", "2g", 0, 0.5, 0.2499], ["Ni", "1a", 0, 0, 0], ["Ni", "2g", 0, 0.5, 0.6126], ["Ag", "1b", 0.5, 0.5, 0], ["Sb", "1c", 0.5, 0.5, 0.5], ["Sb", "1d", 0, 0, 0.5], ["Sb", "2g", 0, 0.5, 0.859]], "relaxed_in": "r²SCAN", "before_relaxation": {"source": "a calculated one from the Alexandria database", "space_group": "P-4m2", "cell": {"a": 4.589, "c": 10.286}, "sites": [["La", "2g", 0, 0.5, 0.25], ["Ni", "1a", 0, 0, 0], ["Ni", "2g", 0, 0.5, 0.6141], ["Ag", "1b", 0.5, 0.5, 0], ["Sb", "1c", 0.5, 0.5, 0.5], ["Sb", "1d", 0, 0, 0.5], ["Sb", "2g", 0, 0.5, 0.859]]}}, "notes_on_the_results": {"notes": ["No lower state came from starting with parallel or opposed spins. The first, coarse run had moments, which died in the relaxation."]}, "run_times": {"relaxation_and_ground_state": ["The learned potential PET-OMat, first guess at the structure, which DFT may not use (10 atoms): 9 s on 4 vCPUs (AMD EPYC).", "r²SCAN single point, 10 runs: from 14 s (10 atoms, 144 k-points, light settings) to 76 s (20 atoms, 72 k-points, spin-polarised, light settings) on 4 vCPUs (AMD EPYC), summing to 6.5 min.", "r²SCAN single point (20 atoms, 72 k-points, spin-polarised, light settings): 43 s on 16 vCPUs (AMD EPYC).", "r²SCAN relaxation, 2 runs (10 atoms, 192 k-points, spin-polarised, 5 steps): 18 to 20 s each on 16 vCPUs (AMD EPYC).", "r²SCAN single point with band energies (10 atoms, 216 k-points, bands at 121 k-points): 17 s on 16 vCPUs (AMD EPYC).", "r²SCAN single point with density of states (10 atoms, 147 k-points, 1,176-point k-mesh for the density of states): 14 s on 16 vCPUs (AMD EPYC).", "r²SCAN+SOC single point with density of states (10 atoms, 147 k-points, 1,176-point k-mesh for the density of states): 44 s on 16 vCPUs (AMD EPYC).", "Together these used 68 vCPU-minutes."]}}